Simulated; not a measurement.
{"formula": "BiNiTe", "space_group": "Pmn2_1", "property": "band gap", "method": {"name": "HSE06, without phonons or spin–orbit coupling", "program": "dft", "known_error": "In our tests HSE06 closed several narrow gaps, of up to 0.3 eV, and an optical one of 0.75 eV. A zero can also be false where the real crystal has a lower symmetry."}, "notes": ["The calculation keeps the crystal's symmetry, so it could miss a gap that needs orbitals or charges to order, or atoms to pair."], "values": {"band_gap_eV": 0.0, "band_gap_with_spin_orbit_eV": null}, "structure": {"cell": {"a": 4.006, "b": 5.421, "c": 6.447}, "sites": [["Bi", "2a", 0, 0.0197, 0], ["Ni", "2a", 0, 0.2691, 0.3599], ["Te", "2a", 0, 0.4711, 0.7211]], "relaxed_in": "r²SCAN", "starting_structure": "a calculated one from the Open Quantum Materials Database"}, "ground_state": {"method": "r²SCAN", "program": "dft", "energy_above_hull_meV_per_atom": 0, "band_gap_eV": 0.0, "band_gap_with_spin_orbit_eV": 0.0, "magnetic_order": "none"}, "notes_on_the_results": {"notes": ["HSE06 with spin–orbit coupling wasn't run, since so plain a metal would have no gap with it either.", "The remaining notes are on the crystal's structure and ground state.", "An estimate puts this formula's other structure higher. It rests on a stored DFT result in the DFT code's r²SCAN+rVV10, shifted by a fit to the scale of the DFT code's r²SCAN. Only the shift depends on a structure that a learned potential relaxed."]}, "run_times": {"this_property": ["HSE06 single point with band energies (6 atoms, 128 k-points, bands at 6 k-points): 1.7 min on 16 vCPUs (AMD EPYC).", "HSE06 single point (6 atoms, 128 k-points): 59 s on 16 vCPUs (AMD EPYC).", "Together these used 43 vCPU-minutes."]}}